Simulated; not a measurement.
{"formula": "NaSmP2S6", "space_group": "P2_1/c", "property": "band gap", "method": {"name": "HSE06, without phonons or spin–orbit coupling", "program": "our DFT code", "known_error": "In our tests on six semiconductors with 4f electrons in the core, HSE06's gap was narrower than the measured one, mostly an edge of absorption, by 0.35 eV on average and by up to 0.6."}, "notes": ["HSE06's band edges were sought on its k-mesh, at points where the ground state's bands lie at or near their edges, and where its own levels pointed to a narrower gap. So a place that symmetry doesn't fix is usually taken from those bands, and is only rough.", "Real 4f levels can lie within the gap, and absorb light below it.", "Coordinates of k are in the reciprocal axes of the conventional cell.", "The remaining notes are on the crystal's structure and ground state.", "Sm is calculated as trivalent, with its 4f electrons held in the core, so their moment and levels are left out. Its PAW file is pslibrary's, regenerated with an added f projector that was set by agreement with VASP.", "Sm's empty 4f level may really lie below the conduction band, and narrow the gap."], "structure": {"cell": {"a": 11.722, "b": 7.356, "c": 11.123, "beta": 111.6}, "sites": [["Na", "4e", 0.1425, 0.1114, 0.3764], ["Sm", "4e", 0.3473, 0.611, 0.5898], ["P", "4e", 0.1926, 0.6147, 0.2456], ["P", "4e", 0.3243, 0.1031, 0.7484], ["S", "4e", 0.0869, 0.5056, 0.3316], ["S", "4e", 0.1215, 0.6991, 0.0607], ["S", "4e", 0.2189, 0.2037, 0.131], ["S", "4e", 0.3049, 0.6863, 0.8523], ["S", "4e", 0.4065, 0.1866, 0.9348], ["S", "4e", 0.4492, 0.5207, 0.1868]], "relaxed_in": "r²SCAN", "starting_structure": "a measured one from the Crystallography Open Database"}, "values": {"band_gap_eV": 3.79, "gap_type": "indirect", "valence_top_at": "near k = (0.3, 0.3, −0.36)", "conduction_bottom_at": "near k = (0.04, 0, −0.4)", "least_direct_gap_eV": 3.88, "least_direct_gap_at": "Γ"}, "ground_state": {"method": "r²SCAN", "program": "our DFT code", "energy_above_hull_meV_per_atom": 0, "band_gap_eV": 3.15, "magnetic_order_without_4f_moments": "none"}, "run_times": {"this_property": ["Our DFT code, HSE06 single point with band energies (40 atoms, 9 k-points, bands at 10 k-points): 7.0 min on 32 vCPUs (Intel Xeon)."]}}